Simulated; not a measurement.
{"formula": "La8CoRhAu2", "space_group": "P2/m", "property": "Mössbauer parameters", "of": {"nucleus": "197Au"}, "method": {"name": "r²SCAN", "program": "dft", "known_error": "Those of linear gold(I) were 11 to 38% too small, and those of square-planar gold(III) up to 1.9 mm/s off, most of all where the measured one is near zero."}, "notes": ["Spin–orbit coupling is left out, which can move the gradients at and beside Au. In our tests it moved some heavy elements' by next to nothing, and Bi's in Bi₂Se₃ by over half.", "The line was fitted to shifts from −1.47 to +2.45 mm/s, so one outside that range may be further off.", "The remaining notes are on the crystal's structure and ground state.", "r²SCAN puts the magnetic metals Cr, Fe and Co too low in energy beside many of their compounds, so one that has been made can seem unstable, most of all where that element is among its competing phases."], "caution": "The crystal's structure or ground state is in some doubt; see the notes after the results.", "values": {"sites": {"Au": {"isomer_shift_mm_per_s": null, "quadrupole_splitting_mm_per_s": -2.48, "Vzz_1e21_V_per_m2": -23.3, "asymmetry": 0.09, "Vzz_axis": "at 77° to its shortest bond (to La)"}}}, "structure": {"cell": {"a": 5.576, "b": 9.692, "c": 7.796, "beta": 115.92}, "sites": [["La", "2m", 0.2005, 0, 0.7733], ["La", "2n", 0.2241, 0.5, 0.7609], ["La", "4o", 0.2932, 0.2458, 0.2272], ["Co", "1a", 0, 0, 0], ["Rh", "1b", 0, 0.5, 0], ["Au", "2k", 0, 0.2494, 0.5]], "relaxed_in": "r²SCAN", "starting_structure": "a calculated one from the Alexandria database"}, "ground_state": {"method": "r²SCAN", "program": "dft", "energy_above_hull_meV_per_atom": 89, "magnetic_order": "none"}, "notes_on_the_results": {"notes": ["The parameters are for atoms at rest. Velocities are for the γ ray of 77.3 keV. The splitting has the sign of eQVzz, for the ground level's tabulated quadrupole moment Q of +547 mb (Stone, IAEA, INDC(NDS)-0833, 2021).", "At Au the isomer shift comes out as +7.57 mm/s.", "By Löwdin's projections in the DFT code, Au's d orbitals hold 9.53 electrons, and dxy + dx²−y² − (dxz + dyz)/2 − dz² is −0.03, with z along the axis of Vzz. These counts move charge from anions to cations, so they compare only between sites with like neighbours, and to about 0.03 electron. A positive imbalance makes Vzz more positive, but uneven p orbitals, which aren't counted, often outweigh it.", "The isomer shift is against a source in Pt, from the density at the nucleus by a straight line that is fitted to the measured shifts of 12 sites. It misses those by nearly a fifth of their range, so the shift isn't given as a value.", "The remaining notes are on the crystal's structure and ground state.", "The crystal's relaxation moved far from the starting structure."]}, "run_times": {"this_property": ["r²SCAN single point with electric field gradients (12 atoms, 504 k-points): 6.7 min on 4 vCPUs (Intel Xeon).", "r²SCAN single point with electric field gradients on a coarser k-mesh as a check (12 atoms, 240 k-points): 1.8 min on 4 vCPUs (Intel Xeon).", "r²SCAN single point (12 atoms, 240 k-points): 73 s on 16 vCPUs (Intel Xeon).", "Together these used 54 vCPU-minutes."]}}